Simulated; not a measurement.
{"formula": "Fe2TaTe3", "space_group": "P2_1/m", "property": "lattice thermal conductivity", "of": {"temperature_K": 300}, "method": {"name": "the phonons' Boltzmann equation with three-phonon, four-phonon and isotope scattering but none by electrons or spins, and wave-like tunnelling between branches, on forces from r²SCAN+rVV10", "program": "The DFT code, phono3py 4.13 and FourPhonon 1.3, with our own scripts for the force constants", "known_error": "In our test on six metals, against the lattice's part in published calculations that have the electrons' scattering, three came within 15% and three were about 2 to 4 times too high, and four carbides and nitrides that we checked for their high values were 4 to 9 times too high."}, "notes": ["The crystal is taken as perfectly ordered, and any mixing of its elements on one kind of site, as in a solid solution, would usually lower the conductivity, and greatly if their masses differ widely.", "The conductivity is a mean over directions, for the perfect lattice as it is at 0 K, whether or not that survives to this temperature.", "The force constants were fitted to the forces in 118 randomly displaced supercells, without the long-range forces of Born charges, which need a gap.", "Across weak bonds the value is the least sure: in three layered crystals, other random supercells moved it by 11 to 24%, and the ratio of the best direction to the worst by up to 37%.", "The forces are those of the ferrimagnetic state that was calculated, at 0 K. Heat that the spins carry is left out, and so is their scattering of phonons. That scattering would lower the lattice's part, above all where the spins are disordered.", "The strongest bonds set the cubic forces' share, which says little of a loosely held atom.", "The carriers' medians are weighted by the heat that each mode carries, and that of the free path needn't be the product of the other two. These medians follow whichever modes still carry the heat, so more scattering can raise them.", "The carriers' speed along a direction is only its part that way, and the figures that name no direction are of the mean.", "Branches are counted from the lowest at each wavevector.", "The phonons' mesh has 833 wavevectors, and a listed mode's share of the heat is that of all its equivalent wavevectors together. The modes nearest Γ also stand for the longer waves that the mesh misses, so their shares, and those of the lowest frequencies, depend on the mesh.", "Tunnelling between branches is in the conductivity, and is left out of the shares of the heat and of the medians.", "An element's sites are numbered in the order in which the structure lists them.", "The heat capacity and the diffusivity too are the vibrations' alone.", "The supercells' electrons are smeared by 0.2 eV, which weakens any anomaly that comes from the Fermi surface.", "Wavevectors q are in the reciprocal axes of the conventional cell.", "The values leave out spin–orbit coupling.", "The remaining notes are on the crystal's structure and ground state.", "r²SCAN+rVV10 can give a metal moments that are too large, or that the real one lacks, and can choose the wrong order.", "r²SCAN puts the magnetic metals Cr, Fe and Co too low in energy beside many of their compounds, so this crystal's energy above the hull may be too high."], "caution": "The crystal's structure or ground state is in some doubt; see the notes after the results.", "structure": {"cell": {"a": 7.886, "b": 3.675, "c": 10.382, "beta": 107.92}, "sites": [["Fe", "2e", 0.0353, 0.25, 0.4408], ["Fe", "2e", 0.5908, 0.25, 0.0869], ["Ta", "2e", 0.2351, 0.25, 0.7098], ["Te", "2e", 0.5962, 0.25, 0.834], ["Te", "2e", 0.7116, 0.25, 0.4883], ["Te", "2e", 0.9409, 0.25, 0.173]], "relaxed_in": "r²SCAN+rVV10", "starting_structure": "a guess, made by putting other elements into another crystal's structure, and relaxing or resizing it with learned potentials"}, "values": {"conductivity_W_per_m_K": 2.8, "conductivity_by_axis_W_per_m_K": {"a": 1.5, "b": 3.7, "c": 2.3}, "principal_conductivities_W_per_m_K": [0.88, 3.7, 3.7], "isotopically_pure_conductivity_W_per_m_K": 2.8, "conductivity_in_100_nm_grains_W_per_m_K": 1.8, "conductivity_by_axis_within_one_100_nm_grain_W_per_m_K": {"a": 0.79, "b": 2.7, "c": 1.4}, "frequency_below_which_heat_is_carried_in_100_nm_grains_cm-1": {"50%": 38, "90%": 78}, "percent_of_heat_by_the_lowest_three_branches_in_100_nm_grains": 64, "lattice_thermal_diffusivity_mm2_per_s": 1.7, "isochoric_heat_capacity_MJ_per_m3_K": 1.66, "heat_carriers": {"median_free_path_nm": 46, "median_speed_km_per_s": 1.6, "median_lifetime_ps": 26, "percent_of_heat_capacity_that_carries_half_the_heat": 1.2}, "heat_carriers_along_the_best_direction": {"median_speed_km_per_s": 1.3, "median_lifetime_ps": 15, "percent_of_heat_capacity_that_carries_half_the_heat": 1.2}, "heat_carriers_along_the_worst_direction": {"median_speed_km_per_s": 1.0, "median_lifetime_ps": 64, "percent_of_heat_capacity_that_carries_half_the_heat": 0.11}, "frequency_below_which_heat_is_carried_cm-1": {"50%": 30, "90%": 68}, "percent_of_heat_by_frequency_cm-1": {"0 to 10": 5, "10 to 20": 20, "20 to 30": 25, "30 to 40": 18, "40 to 50": 11, "50 to 60": 6, "60 to 70": 5, "70 to 80": 3, "80 to 90": 1, "over 90": 5}, "percent_of_heat_by_branch": {"1": 28, "2": 21, "3": 25, "4": 8, "5": 6, "6": 3, "7 to 36": 9}, "modes_that_carry_the_most_heat": [{"branch": 3, "at": "q = (1/7, 1/17, 0)", "equivalent_wavevectors": 4, "frequency_cm-1": 25, "speed_km_per_s": 3.3, "lifetime_ps": 40, "percent_of_heat": 1.8}, {"branch": 3, "at": "q = (1/7, 0, 0)", "equivalent_wavevectors": 2, "frequency_cm-1": 18, "speed_km_per_s": 3.3, "lifetime_ps": 58, "percent_of_heat": 1.7}, {"branch": 3, "at": "q = (0, 1/17, 1/7)", "equivalent_wavevectors": 4, "frequency_cm-1": 24, "speed_km_per_s": 3.4, "lifetime_ps": 36, "percent_of_heat": 1.6}, {"branch": 3, "at": "q = (0, 0, 1/7)", "equivalent_wavevectors": 2, "frequency_cm-1": 17, "speed_km_per_s": 3.6, "lifetime_ps": 59, "percent_of_heat": 1.5}, {"branch": 1, "at": "q = (0, 1/17, 1/7)", "equivalent_wavevectors": 4, "frequency_cm-1": 10, "speed_km_per_s": 1.5, "lifetime_ps": 150, "percent_of_heat": 1.2}, {"branch": 3, "at": "q = (1/7, 1/17, −2/7)", "equivalent_wavevectors": 4, "frequency_cm-1": 27, "speed_km_per_s": 2.9, "lifetime_ps": 41, "percent_of_heat": 1.1}, {"branch": 1, "at": "q = (0, 0, 1/7)", "equivalent_wavevectors": 2, "frequency_cm-1": 7, "speed_km_per_s": 1.5, "lifetime_ps": 250, "percent_of_heat": 1.1}, {"branch": 3, "at": "q = (1/7, 0, −1/7)", "equivalent_wavevectors": 2, "frequency_cm-1": 14, "speed_km_per_s": 2.0, "lifetime_ps": 100, "percent_of_heat": 1.1}], "heat_capacity_weighted_anharmonic_linewidth_percent_of_frequency": 1.9, "cubic_forces_at_classical_thermal_displacements_percent_of_harmonic": 19, "four_phonon_percent_of_heat_carrying_phonons_scattering": 5, "tunnelling_percent_of_conductivity": 3}, "ground_state": {"method": "r²SCAN+rVV10", "program": "dft", "energy_above_hull_meV_per_atom": 21, "magnetic_order": "ferrimagnetic", "kind_of_order_is_decided_in_this_method": false}, "notes_on_the_results": {"notes": ["The direction of the lowest principal value lies 27° from a.", "In r²SCAN+rVV10 the crystal has no gap, or one of under 0.1 eV. Heat that electrons carry, which is most of a good metal's, is left out, and so is their scattering of phonons. In our test, InAs, InSb and black phosphorus, whose calculated gaps are under 0.1 eV, came within 13% of their measured conductivities. Cu, TiC and θ-TaN came within 15% of the lattice's part in published calculations that have that scattering, but W was 4 times as high. Al was about 2 to 3.5 times as high as published even without it. TiN, HfN, TaC and NbC, which were checked for their high values, were 4 to 9 times as high as published lattice parts.", "The conductivity would be 5% higher without four-phonon scattering, and 1% lower in the relaxation-time approximation.", "Our own correction for the longest sound waves, which phono3py's mesh samples poorly, gives 9% of the conductivity.", "The grains' walls are taken to scatter every phonon. The conductivity in grains includes 0.08 W/(m K) of tunnelling, which was calculated again with the walls' scattering added to the modes' widths. The values by axis within one grain include tunnelling.", "By the fitted force constants, the lowest optical mode at Γ is 52 cm⁻¹, moving the atoms mostly along a, with 54% of its kinetic energy on Te (27% on Te3 and 18% on Te1) and 41% on Ta; and the lowest mode of the waves that double the cell, at q = (1/2, 0, 1/2), is 17 cm⁻¹, moving the atoms mostly along b, with 56% of its kinetic energy on Te (19% on Te2 and 19% on Te1), 27% on Ta and 17% on Fe. Under 40 cm⁻¹ the fit can be off by tens of cm⁻¹, and can hide a weak instability. A mode can be low because its atoms are heavy, so these shares needn't show which atom is held most loosely.", "A separate calculation of its harmonic spectrum, by frozen waves, found no imaginary mode at its own wavevectors.", "The remaining notes are on the crystal's structure and ground state.", "The magnetic order is undecided, since the lowest states are too close to rank with confidence."]}, "run_times": {"this_property": ["Drawing of randomly displaced supercells: 2 s on 4 vCPUs (AMD EPYC).", "r²SCAN+rVV10 single point, 122 runs (spin-polarised): from 53 s (36 atoms, 3×3×3 k-mesh) to 3.9 min (60 atoms, 40 k-points) on 16 vCPUs, summing to 3.6 h.", "phono3py and FourPhonon, phonon Boltzmann transport with three-phonon scattering and randomly sampled four-phonon processes, after a fit of force constants to given forces (12 atoms, 833 three-phonon q-points): 6.7 min on 16 vCPUs (AMD EPYC).", "Together these used 59 vCPU-hours."]}}